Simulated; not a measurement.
{"formula": "TaNi2Se6", "space_group": "C2/m", "property": "Bader charges", "method": {"name": "r²SCAN+rVV10, with Bader's analysis of the density", "program": "our DFT code", "known_error": "In our tests on over 100 crystals, our DFT code's and VASP's mean charges of an element differed by 0.01 e in the median, and by about 0.3 e at most, in perchlorates, where our DFT code's match a calculation with all the electrons."}, "notes": ["Sites are numbered by element in the order of the structure's list, and are given only where an element's atoms differ by 0.05 e or more.", "A Bader charge is not an oxidation state: in a salt it's usually smaller, and in an alloy it also counts how the atoms share the space.", "Our own script averages the atoms' charges, and gives any maximum of the density on a bond between two like atoms of a non-metal or metalloid to those atoms.", "Electrons between the atoms, as in an electride, count as an atom's unless the density has a maximum there.", "The values leave out spin–orbit coupling.", "The remaining notes are on the crystal's structure and ground state.", "Without a U, r²SCAN+rVV10 can turn an insulating sulfide or selenide with moments into a metal, as r²SCAN did GaV₄S₈ in our tests, though most such metals had no gap in HSE06 either.", "r²SCAN+rVV10 can give a metal moments that are too large, or that the real one lacks, and can choose the wrong order."], "caution": "The crystal's structure or ground state is in some doubt; see the notes after the results.", "values": {"mean_charges_e": {"Ni": 0.52, "Ta": 1.86, "Se": -0.48}, "charges_of_unlike_sites_e": {"Se1": -0.19, "Se2": -0.55, "Se3": -0.7}, "mean_basin_volumes_Å3": {"Ni": 10.4, "Ta": 13.2, "Se": 25.1}}, "structure": {"cell": {"a": 13.384, "b": 3.522, "c": 8.146, "beta": 106.21}, "sites": [["Ni", "4i", 0.3335, 0, 0.6718], ["Ta", "2a", 0, 0, 0], ["Se", "4i", 0.1563, 0, 0.5199], ["Se", "4i", 0.1967, 0, 0.1396], ["Se", "4i", 0.4766, 0, 0.218]], "relaxed_in": "r²SCAN+rVV10", "starting_structure": "a calculated one from the Alexandria database"}, "ground_state": {"method": "r²SCAN+rVV10", "program": "our DFT code", "energy_above_hull_meV_per_atom": 79, "magnetic_order": "ferromagnetic", "kind_of_order_is_decided_in_this_method": false}, "notes_on_the_results": {"notes": ["The remaining notes are on the crystal's structure and ground state.", "The magnetic order is undecided, since the lowest states are too close to rank with confidence."]}, "run_times": {"this_property": ["Our DFT code, r²SCAN+rVV10 single point with Bader charges (9 atoms, 648 k-points, spin-polarised): 80 s on 16 vCPUs (AMD EPYC)."]}}